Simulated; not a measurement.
{"series": "A free film of polar orthorhombic (Pca2₁) ZrO2 with (101) faces, 8 layers of cations thick, at its crystal's own lattice, with n × (O added as a peroxide) on each face of the cell", "what_changes": "the number n", "about": "These values are gathered from the members' own records, and the series may have further members that aren't given here. A pair of members is compared in the methods that have both. The methods disagree on it if two put it in opposite orders, each by more than any stated margin, and it's otherwise too close to tell if one is within that margin. Signs are counted likewise. A percentage is null where the mean size is within the margin. Agreement between methods doesn't show that they're right.", "quantities": [{"quantity": "the film's energy over the compound's usual crystal, against free O2 at 0 K, in meV per cation", "methods_and_checks": ["Single points, in VASP unless another code is named, on r²SCAN+rVV10 structures that the learned potential PET-MAD searched, at 0 K with static nuclei. One-shot HSE06 is HSE06's energy and levels on r²SCAN+rVV10's orbitals, without self-consistency. It hasn't been checked against measurements. A search with twice the effort, from another seed, found a lower form, by over 0.02 J/m², in 3 of 34 films with an ending or moved ions that keep their phase. The largest gain was 0.09 J/m², or 8% of their mean surface energy. The records give the forms so found, but a film with no such start may have missed as much."], "members": [{"member": "n = 1", "note": "A film that we count as having left this phase is 0.27 J/m² lower in r²SCAN+rVV10. Its faces have over 11 μC/cm² of uncancelled charge. Any faces with which it leaves its phase are passed over, so its faces needn't be those that it has at other thicknesses. The bare film that its change counts from is only metastable, 0.24 J/m² over one that has left the phase, in r²SCAN+rVV10.", "r²SCAN+rVV10": 647.1, "r²SCAN": 597.5, "PBEsol": 561.0, "LDA": 598.3, "one-shot HSE06": 588.0, "HSE06": 586.6}, {"member": "n = 3", "note": "Its faces have over 11 μC/cm² of uncancelled charge. The bare film that its change counts from is only metastable, 0.24 J/m² over one that has left the phase, in r²SCAN+rVV10.", "r²SCAN+rVV10": 713.8, "r²SCAN": 694.9, "PBEsol": 615.1, "LDA": 567.4, "one-shot HSE06": 724.9}], "agreement": {"margin": 3.0, "all methods": {"on_each_member's_sign": {"agree": 2, "disagree": 0}, "on_each_pair's_order": {"agree": 0, "disagree": 1}}, "r²SCAN against r²SCAN+rVV10": {"on_each_member's_sign": {"agree": 2, "disagree": 0}, "on_each_pair's_order": {"agree": 1, "disagree": 0}, "mean_difference": -34.2, "mean_absolute_difference_as_percent_of_the_mean_size": 5.0, "mean_absolute_difference_in_changes_between_members_as_percent_of_their_mean_size": 46.0}, "PBEsol against r²SCAN+rVV10": {"on_each_member's_sign": {"agree": 2, "disagree": 0}, "on_each_pair's_order": {"agree": 1, "disagree": 0}, "mean_difference": -92.4, "mean_absolute_difference_as_percent_of_the_mean_size": 13.6, "mean_absolute_difference_in_changes_between_members_as_percent_of_their_mean_size": 18.9}, "LDA against r²SCAN+rVV10": {"on_each_member's_sign": {"agree": 2, "disagree": 0}, "on_each_pair's_order": {"agree": 0, "disagree": 1}, "mean_difference": -97.6, "mean_absolute_difference_as_percent_of_the_mean_size": 14.3, "mean_absolute_difference_in_changes_between_members_as_percent_of_their_mean_size": 146.3}, "one-shot HSE06 against r²SCAN+rVV10": {"on_each_member's_sign": {"agree": 2, "disagree": 0}, "on_each_pair's_order": {"agree": 1, "disagree": 0}, "mean_difference": -24.0, "mean_absolute_difference_as_percent_of_the_mean_size": 5.2, "mean_absolute_difference_in_changes_between_members_as_percent_of_their_mean_size": 105.2}}}, {"quantity": "the film's gap, in eV", "methods_and_checks": ["Single points, in VASP unless another code is named, on r²SCAN+rVV10 structures that the learned potential PET-MAD searched, at 0 K with static nuclei. One-shot HSE06 is HSE06's energy and levels on r²SCAN+rVV10's orbitals, without self-consistency. The crystals' ionisation energies in HSE06, one-shot or self-consistent, against 9 from photoemission on oxides and GaN: 7% off on average (our mark is 10%), and 3 are too large in size; the changes between them are 71% off (mark 50%), and 24 of 27 go the right way. This missed our marks. A search with twice the effort, from another seed, found a lower form, by over 0.02 J/m², in 3 of 34 films with an ending or moved ions that keep their phase. The largest gain was 0.09 J/m², or 8% of their mean surface energy. The records give the forms so found, but a film with no such start may have missed as much. One-shot gaps are wider than self-consistent ones by 10% in TiO2, 32% in CeO2, and within 5% of them in our other compounds that had both."], "members": [{"member": "n = 1", "note": "A film that we count as having left this phase is 0.27 J/m² lower in r²SCAN+rVV10. Its faces have over 11 μC/cm² of uncancelled charge. Any faces with which it leaves its phase are passed over, so its faces needn't be those that it has at other thicknesses. The bare film that its change counts from is only metastable, 0.24 J/m² over one that has left the phase, in r²SCAN+rVV10.", "r²SCAN+rVV10": 1.63, "one-shot HSE06": 2.99, "HSE06": 2.73}, {"member": "n = 3", "note": "Its faces have over 11 μC/cm² of uncancelled charge. The bare film that its change counts from is only metastable, 0.24 J/m² over one that has left the phase, in r²SCAN+rVV10.", "r²SCAN+rVV10": 1.72, "one-shot HSE06": 3.12}], "agreement": {"margin": 0.05, "all methods": {"on_each_member's_sign": {"agree": 2, "disagree": 0}, "on_each_pair's_order": {"agree": 1, "disagree": 0}}, "one-shot HSE06 against r²SCAN+rVV10": {"on_each_member's_sign": {"agree": 2, "disagree": 0}, "on_each_pair's_order": {"agree": 1, "disagree": 0}, "mean_difference": 1.38, "mean_absolute_difference_as_percent_of_the_mean_size": 82.4, "mean_absolute_difference_in_changes_between_members_as_percent_of_their_mean_size": 44.4}}}, {"quantity": "the energy of the change from the bare film, against free O2 at 0 K, in eV for each (O added as a peroxide)", "methods_and_checks": ["Single points, in VASP unless another code is named, on r²SCAN+rVV10 structures that the learned potential PET-MAD searched, at 0 K with static nuclei. One-shot HSE06 is HSE06's energy and levels on r²SCAN+rVV10's orbitals, without self-consistency. It hasn't been checked against measurements. A search with twice the effort, from another seed, found a lower form, by over 0.02 J/m², in 3 of 34 films with an ending or moved ions that keep their phase. The largest gain was 0.09 J/m², or 8% of their mean surface energy. The records give the forms so found, but a film with no such start may have missed as much."], "members": [{"member": "n = 1", "note": "A film that we count as having left this phase is 0.27 J/m² lower in r²SCAN+rVV10. Its faces have over 11 μC/cm² of uncancelled charge. Any faces with which it leaves its phase are passed over, so its faces needn't be those that it has at other thicknesses. The bare film that its change counts from is only metastable, 0.24 J/m² over one that has left the phase, in r²SCAN+rVV10.", "r²SCAN+rVV10": -0.061, "r²SCAN": -0.02, "PBEsol": -0.059, "LDA": -0.216, "one-shot HSE06": 0.085, "HSE06": 0.077}, {"member": "n = 3", "note": "Its faces have over 11 μC/cm² of uncancelled charge. The bare film that its change counts from is only metastable, 0.24 J/m² over one that has left the phase, in r²SCAN+rVV10.", "r²SCAN+rVV10": 0.158, "r²SCAN": 0.253, "PBEsol": 0.125, "LDA": -0.154, "one-shot HSE06": 0.394}], "agreement": {"margin": 0.03, "all methods": {"on_each_member's_sign": {"agree": 0, "disagree": 2}, "on_each_pair's_order": {"agree": 1, "disagree": 0}}, "r²SCAN against r²SCAN+rVV10": {"on_each_member's_sign": {"agree": 1, "disagree": 0, "too_close_to_tell": 1}, "on_each_pair's_order": {"agree": 1, "disagree": 0}, "mean_difference": 0.068, "mean_absolute_difference_as_percent_of_the_mean_size": 62.1, "mean_absolute_difference_in_changes_between_members_as_percent_of_their_mean_size": 24.7}, "PBEsol against r²SCAN+rVV10": {"on_each_member's_sign": {"agree": 2, "disagree": 0}, "on_each_pair's_order": {"agree": 1, "disagree": 0}, "mean_difference": -0.0155, "mean_absolute_difference_as_percent_of_the_mean_size": 16.0, "mean_absolute_difference_in_changes_between_members_as_percent_of_their_mean_size": 16.0}, "LDA against r²SCAN+rVV10": {"on_each_member's_sign": {"agree": 1, "disagree": 1}, "on_each_pair's_order": {"agree": 1, "disagree": 0}, "mean_difference": -0.233, "mean_absolute_difference_as_percent_of_the_mean_size": 213.2, "mean_absolute_difference_in_changes_between_members_as_percent_of_their_mean_size": 71.7}, "one-shot HSE06 against r²SCAN+rVV10": {"on_each_member's_sign": {"agree": 1, "disagree": 1}, "on_each_pair's_order": {"agree": 1, "disagree": 0}, "mean_difference": 0.191, "mean_absolute_difference_as_percent_of_the_mean_size": 174.4, "mean_absolute_difference_in_changes_between_members_as_percent_of_their_mean_size": 41.1}}}, {"quantity": "the vacuum's level beside the polarisation's negative face, over that beside its positive one, in eV", "methods_and_checks": ["Single points, in VASP unless another code is named, on r²SCAN+rVV10 structures that the learned potential PET-MAD searched, at 0 K with static nuclei. One-shot HSE06 is HSE06's energy and levels on r²SCAN+rVV10's orbitals, without self-consistency. It hasn't been checked against measurements. A search with twice the effort, from another seed, found a lower form, by over 0.02 J/m², in 3 of 34 films with an ending or moved ions that keep their phase. The largest gain was 0.09 J/m², or 8% of their mean surface energy. The records give the forms so found, but a film with no such start may have missed as much."], "members": [{"member": "n = 1", "note": "A film that we count as having left this phase is 0.27 J/m² lower in r²SCAN+rVV10. Its faces have over 11 μC/cm² of uncancelled charge. Any faces with which it leaves its phase are passed over, so its faces needn't be those that it has at other thicknesses. The bare film that its change counts from is only metastable, 0.24 J/m² over one that has left the phase, in r²SCAN+rVV10.", "r²SCAN+rVV10": 2.87, "r²SCAN": 2.92, "PBEsol": 2.64, "LDA": 2.66}, {"member": "n = 3", "note": "Its faces have over 11 μC/cm² of uncancelled charge. The bare film that its change counts from is only metastable, 0.24 J/m² over one that has left the phase, in r²SCAN+rVV10.", "r²SCAN+rVV10": 1.95, "r²SCAN": 1.95, "PBEsol": 1.81, "LDA": 1.82}], "agreement": {"margin": 0.05, "all methods": {"on_each_member's_sign": {"agree": 2, "disagree": 0}, "on_each_pair's_order": {"agree": 1, "disagree": 0}}, "r²SCAN against r²SCAN+rVV10": {"on_each_member's_sign": {"agree": 2, "disagree": 0}, "on_each_pair's_order": {"agree": 1, "disagree": 0}, "mean_difference": 0.025, "mean_absolute_difference_as_percent_of_the_mean_size": 1.0, "mean_absolute_difference_in_changes_between_members_as_percent_of_their_mean_size": 5.4}, "PBEsol against r²SCAN+rVV10": {"on_each_member's_sign": {"agree": 2, "disagree": 0}, "on_each_pair's_order": {"agree": 1, "disagree": 0}, "mean_difference": -0.185, "mean_absolute_difference_as_percent_of_the_mean_size": 7.7, "mean_absolute_difference_in_changes_between_members_as_percent_of_their_mean_size": 9.8}, "LDA against r²SCAN+rVV10": {"on_each_member's_sign": {"agree": 2, "disagree": 0}, "on_each_pair's_order": {"agree": 1, "disagree": 0}, "mean_difference": -0.17, "mean_absolute_difference_as_percent_of_the_mean_size": 7.1, "mean_absolute_difference_in_changes_between_members_as_percent_of_their_mean_size": 8.7}}}, {"quantity": "the polar shift in the film's middle, as a percentage of the crystal's", "methods_and_checks": ["Single points, in VASP unless another code is named, on r²SCAN+rVV10 structures that the learned potential PET-MAD searched, at 0 K with static nuclei. One-shot HSE06 is HSE06's energy and levels on r²SCAN+rVV10's orbitals, without self-consistency. It hasn't been checked against measurements. A search with twice the effort, from another seed, found a lower form, by over 0.02 J/m², in 3 of 34 films with an ending or moved ions that keep their phase. The largest gain was 0.09 J/m², or 8% of their mean surface energy. The records give the forms so found, but a film with no such start may have missed as much."], "members": [{"member": "n = 1", "note": "A film that we count as having left this phase is 0.27 J/m² lower in r²SCAN+rVV10. Its faces have over 11 μC/cm² of uncancelled charge. Any faces with which it leaves its phase are passed over, so its faces needn't be those that it has at other thicknesses. The bare film that its change counts from is only metastable, 0.24 J/m² over one that has left the phase, in r²SCAN+rVV10.", "r²SCAN+rVV10": 46.0}, {"member": "n = 3", "note": "Its faces have over 11 μC/cm² of uncancelled charge. The bare film that its change counts from is only metastable, 0.24 J/m² over one that has left the phase, in r²SCAN+rVV10.", "r²SCAN+rVV10": 51.0}]}]}